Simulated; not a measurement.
{"formula": "V2AuGa", "space_group": "P4/mmm", "property": "Mössbauer parameters", "of": {"nucleus": "197Au"}, "method": {"name": "r²SCAN", "program": "dft", "known_error": "Those of linear gold(I) were 11 to 38% too small, and those of square-planar gold(III) up to 1.9 mm/s off, most of all where the measured one is near zero. These runs use the DFT code's usual PAW data, as the ground state did."}, "notes": ["The hyperfine field rests on the calculated magnetic order, leaves out its orbital and dipolar parts, which can be as large, and isn't given as a value. It has hardly been tested at this nucleus, and may be several times off.", "Spin–orbit coupling is left out, which can move the gradients at and beside Au. In our tests it moved some heavy elements' by next to nothing, and Bi's in Bi₂Se₃ by over half.", "The gradients are those of the magnetic state, whose order, uneven filling of the orbitals or slight distortion can give a site a gradient or an asymmetry that the structure's symmetry forbids.", "The line was fitted to shifts from −1.47 to +2.45 mm/s, so one outside that range may be further off.", "The remaining notes are on the crystal's structure and ground state.", "r²SCAN can give a metal moments that are too large, or that the real one lacks, and can choose the wrong order.", "r²SCAN's large moments on V made several metals' volumes over 5% too large in our tests."], "values": {"sites": {"Au": {"isomer_shift_mm_per_s": null, "quadrupole_splitting_mm_per_s": -3.4, "Vzz_1e21_V_per_m2": -32.1, "asymmetry": 0, "Vzz_axis": "along c", "contact_hyperfine_field_T": null}}}, "structure": {"cell": {"a": 3.784, "c": 4.185}, "sites": [["V", "2e", 0, 0.5, 0.5], ["Au", "1a", 0, 0, 0], ["Ga", "1c", 0.5, 0.5, 0]], "relaxed_in": "r²SCAN", "starting_structure": "a calculated one from the Alexandria database"}, "ground_state": {"method": "r²SCAN", "program": "dft", "energy_above_hull_meV_per_atom": 0, "magnetic_order": "antiferromagnetic"}, "notes_on_the_results": {"notes": ["The parameters are for atoms at rest. Velocities are for the γ ray of 77.3 keV. The splitting has the sign of eQVzz, for the ground level's tabulated quadrupole moment Q of +547 mb (Stone, IAEA, INDC(NDS)-0833, 2021).", "At Au the isomer shift comes out as +4.25 mm/s.", "At Au the calculation gives a contact hyperfine field of zero.", "By Löwdin's projections in the DFT code, Au's d orbitals hold 9.51 electrons, and dxy + dx²−y² − (dxz + dyz)/2 − dz² is +0.01, with z along the axis of Vzz. These counts move charge from anions to cations, so they compare only between sites with like neighbours, and to about 0.03 electron. A positive imbalance makes Vzz more positive, but uneven p orbitals, which aren't counted, often outweigh it.", "The isomer shift is against a source in Pt, from the density at the nucleus by a straight line that is fitted to the measured shifts of 12 sites. It misses those by nearly a fifth of their range, so the shift isn't given as a value."]}, "run_times": {"this_property": ["r²SCAN single point with electric field gradients (8 atoms, 3,150 k-points, spin-polarised): 74 s on 16 vCPUs (Intel Xeon).", "r²SCAN single point with electric field gradients on a coarser k-mesh as a check (8 atoms, 1,568 k-points, spin-polarised): 3.1 min on 4 vCPUs (Intel Xeon).", "r²SCAN single point (8 atoms, 726 k-points, spin-polarised): 35 s on 4 vCPUs (AMD EPYC).", "Together these used 35 vCPU-minutes."]}}